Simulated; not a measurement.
{"formula": "Na3NbOF6", "space_group": "P2_12_12_1", "property": "electric field gradients and quadrupole couplings", "method": {"name": "r²SCAN", "program": "dft", "known_error": "In our tests on 74 crystals, 83 quadrupole couplings of various elements lay typically 10% from the measured ones, and within 25% four times in five, though small ones can be far off."}, "notes": ["The gradients are for atoms at rest. Vzz is the tensor's principal value of largest size. A coupling is the size of eQVzz/h, for the isotope's tabulated quadrupole moment Q (Stone, IAEA, INDC(NDS)-0833, 2021). A site's number counts its element's sites in the structure's order.", "The remaining notes are on the crystal's structure and ground state.", "In a wide-gap oxide of Ti, V, Nb, Ta, Mo or W, the gap in r²SCAN is typically 0 to 15% below the measured edge of absorption, by our tests."], "caution": "Some of these results are doubtful; see the notes after them.", "values": {"sites": {"Na1": {"Vzz_1e21_V_per_m2": 0.83, "asymmetry": 0.72, "Vzz_axis": "at 87° to its shortest bond (to F)", "isotope": "23Na", "quadrupole_coupling_size_MHz": 2.09, "highest_NQR_line_MHz": 1.13}, "Na2": {"Vzz_1e21_V_per_m2": -0.69, "asymmetry": 0.98, "isotope": "23Na", "quadrupole_coupling_size_MHz": 1.72, "highest_NQR_line_MHz": 0.991}, "Na3": {"Vzz_1e21_V_per_m2": -0.93, "asymmetry": 0.55, "Vzz_axis": "towards a neighbouring F", "isotope": "23Na", "quadrupole_coupling_size_MHz": 2.33, "highest_NQR_line_MHz": 1.22}, "Nb": {"Vzz_1e21_V_per_m2": -12.2, "asymmetry": 0.27, "isotope": "93Nb", "quadrupole_coupling_size_MHz": 94.5, "highest_NQR_line_MHz": 15.7}, "O": {"Vzz_1e21_V_per_m2": -4.29, "asymmetry": 0.08, "isotope": "17O", "quadrupole_coupling_size_MHz": 2.65, "highest_NQR_line_MHz": 0.795}, "F1": {"Vzz_1e21_V_per_m2": 8.37, "asymmetry": 0.57}, "F2": {"Vzz_1e21_V_per_m2": 2.98, "asymmetry": 0.42}, "F3": {"Vzz_1e21_V_per_m2": 8.2, "asymmetry": 0.68}, "F4": {"Vzz_1e21_V_per_m2": 8.18, "asymmetry": 0.38}, "F5": {"Vzz_1e21_V_per_m2": 8.28, "asymmetry": 0.47}, "F6": {"Vzz_1e21_V_per_m2": 8.32, "asymmetry": 0.36}}}, "structure": {"cell": {"a": 5.628, "b": 5.732, "c": 16.765}, "sites": [["Na", "4a", 0.2148, 0.0075, 0.0047], ["Na", "4a", 0.2348, 0.0335, 0.7417], ["Na", "4a", 0.2394, 0.5156, 0.1245], ["Nb", "4a", 0.2454, 0.4907, 0.3749], ["O", "4a", 0.0144, 0.157, 0.6106], ["F", "4a", 0.0534, 0.2505, 0.4388], ["F", "4a", 0.0845, 0.1596, 0.1341], ["F", "4a", 0.0802, 0.2714, 0.2987], ["F", "4a", 0.1319, 0.1765, 0.8764], ["F", "4a", 0.1536, 0.4219, 0.7607], ["F", "4a", 0.2194, 0.6048, 0.4897]], "relaxed_in": "r²SCAN", "starting_structure": "a calculated one from the Materials Project"}, "ground_state": {"method": "r²SCAN", "program": "dft", "energy_above_hull_meV_per_atom": 0, "magnetic_order": "none"}, "notes_on_the_results": {"notes": ["Where the asymmetry is near 1, Vzz's sign and axis say little."]}, "run_times": {"this_property": ["r²SCAN single point with electric field gradients (44 atoms, 80 k-points): 30 s on 16 vCPUs (AMD EPYC)."]}}